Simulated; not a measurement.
{"formula": "Bi12TiO20", "space_group": "I23", "property": "an insulator's band gap by Slater's half-occupation idea, a semilocal stand-in for GW", "method": {"name": "the DFT-1/2 method, starting from the crystal as relaxed in r²SCAN", "program": "VASP 6.6.1; Quantum ESPRESSO 7.5 for the free atoms' tabulated potentials", "run_in": "PBEsol-1/2", "in_general": "Ferreira, Marques and Teles's method (2008) adds to PBEsol the change in an atom's potential on losing half an electron, cut off to give the widest gap. It is self-consistent, without spin–orbit coupling. Against Tran and Blaha's measured gaps (2017), ours average 0.3 eV too wide for 32 semiconductors (at worst 1.0), and too narrow for five wide-gap oxides (0.5), seven wide-gap halides (1.0), and copper(I) oxide and halides (0.9). Quantum ESPRESSO's atomic code gives that change in the potential, and VASP the levels. Our own scripts trim the change, add it to the PAW data, choose the shells and radii, and find the band edges.", "caveats": ["Its base functional and its rule for d shells were kept here partly because the alternatives overshot measured gaps further, and this crystal may have been among those compared."]}, "structure": {"cell": {"a": 10.217}, "sites": [["Bi", "24f", 0.0159, 0.1769, 0.3189], ["Ti", "2a", 0, 0, 0], ["O", "8c", 0.1932, 0.1932, 0.1932], ["O", "8c", 0.3967, 0.3967, 0.3967], ["O", "24f", 0.0125, 0.3667, 0.7478]], "relaxed_in": "r²SCAN", "starting_structure": "a calculated one from the Materials Project"}, "values": {"band_gap_in_PBEsol-1/2_in_eV": 4.11, "excess_of_the_least_direct_gap_over_the_band_gap_in_PBEsol-1/2_in_eV": 0.3}, "notes_on_the_results": {"notes": ["Band gap in PBEsol-1/2, by VASP, on the structure that r²SCAN gave: 4.11 eV, indirect, from Γ to H. The least direct gap is 4.41 eV, at a point near k = (0.6, 0, 0). Here k is in the reciprocal axes of the conventional cell.", "In plain PBEsol, the valence top's projection on the atoms' orbitals is 76% O p and 16% Bi s. Bi 6s held at least a quarter of the top at a later stage, once another shell had been corrected. Half an electron was taken from each of O 2p and Bi 6s.", "The radii were scanned on a coarser k-mesh, where plain PBEsol gives a gap of 2.37 eV. Each shell was scanned with the other kept shells corrected. With O 2p's potential cut off at 1.26, 1.48 and 1.73 Å, the gap is 3.95, 4.10 and 3.94 eV, against 2.37 without it, so 1.47 Å was taken, at the peak of a curve through those. With Bi 6s's potential cut off at 0.98, 1.14 and 1.34 Å, the gap is 4.08, 4.10 and 4.08 eV, against 4.01 without it, so 1.14 Å was taken.", "With the correction, the projection is 68% O p and 24% Bi s at the valence top, and 54% Bi p, 13% Bi s and 10% O p at the conduction bottom. Spin–orbit coupling, which is left out, would lower a bottom of Bi p and narrow the gap.", "Band gap in r²SCAN itself, by our DFT code in the ground state: 2.86 eV, indirect, from Γ to H."]}, "run_times": {"this_calculation": ["VASP, PBEsol-1/2 ground state and band-edge search, with the coarser runs that choose the correction (33 atoms, 3×3×3 k-mesh): 34 min on 16 vCPUs (AMD EPYC)."]}}